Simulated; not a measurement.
{"formula": "YbZnIn", "space_group": "P6_3/mmc", "property": "surface energy and work function", "of": {"face": "(1 1 -2 4)", "termination": "YbZnIn, with YbZnIn at 1.42 Å beneath it as cut"}, "method": {"name": "r²SCAN on a slab", "program": "dft", "known_error": "In our r²SCAN tests, work functions were 0.2 eV too low on average and up to 0.7 (37 faces of 16 crystals), and five elements' mean surface energies within 21% of measurement; compounds' are untested."}, "notes": ["The surface stress is rough: in our test on one face of a metal, it went from 0.8 to 1.9 N/m with the mesh and the thickness.", "The cut breaks 12.5 Yb–In (3.24 Å), 12.5 Yb–Zn (3.24 Å), 4.2 Yb–Yb (3.57 Å) and 4.2 Zn–In (2.71 Å) bonds per nm², for the two new faces together.", "The slab is bare and stoichiometric. A learned potential (PET-OMat) chose its cut and starting positions, from which r²SCAN relaxed it, with its middle held. A reconstruction may have been missed, and no other thickness was tried.", "The values leave out spin–orbit coupling.", "The remaining notes are on the crystal's structure and ground state.", "A real form can lie above another if it is made at high pressure or temperature. DFT can also misrank two forms, as r²SCAN puts rutile above anatase, and hcp Co above bcc.", "r²SCAN binds trivalent Yb too weakly, by about 0.6 eV for each Yb atom beyond its usual error, and divalent YbCl₂ by 0.4, in our tests against measurement. It also puts Yb's filled 4f levels too high, which narrows the gap of a compound of divalent Yb or closes it."], "caution": "Some of these results are doubtful; see the notes after them.", "structure": {"cell": {"a": 4.691, "c": 7.139}, "sites": [["Yb", "2a", 0, 0, 0], ["Zn", "2c", "1/3", "2/3", 0.25], ["In", "2d", "1/3", "2/3", 0.75]], "relaxed_in": "r²SCAN", "starting_structure": "a calculated one from the Materials Project", "slab": {"atoms": 48, "thickness_A": 11.4, "surface_cell": {"a": 8.12, "b": 11.79, "gamma": 90.0}}}, "values": {"surface_energy_J_per_m2": 0.93, "work_function_eV": 3.49, "tensile_surface_stress_averaged_over_directions_N_per_m": 0.2, "outer_atoms_move_out_from_slab_middle_A": {"In": -0.11, "Zn": -0.39, "Yb": -0.05}}, "ground_state": {"method": "r²SCAN", "program": "dft", "energy_above_hull_meV_per_atom": 13, "magnetic_order": "none"}, "notes_on_the_results": {"notes": ["Relaxed in a learned potential, the crystal itself gains a little by distorting, which may have lowered this surface energy by up to 0.06 J/m².", "The remaining notes are on the crystal's structure and ground state.", "The crystal lies 13 meV per atom above another structure of this formula, one from OQMD in space group Pnma.", "Spin–orbit coupling takes the ground state's density of states at the Fermi level from 0.68 to 1.12 per eV per atom. So large a change may come from a sharp peak, and is then unreliable."]}, "run_times": {"this_property": ["The learned potential PET-OMat, first guess at the structure, which DFT may not use (6 atoms): 10 s on 4 vCPUs (AMD EPYC).", "The learned potential PET-OMat, screening and relaxations of candidate slabs, 4 runs (at most 112 atoms): from 30 s (1 face) to 3.1 min (13 faces) on 16 vCPUs (AMD EPYC), summing to 5.4 min.", "r²SCAN relaxation in a fixed cell, 4 runs (cell with vacuum): from 24 s (12 atoms, 64 k-points, 4 steps) to 96 s (48 atoms, 20 k-points, 5 steps) on 16 vCPUs (AMD EPYC), summing to 3.2 min.", "r²SCAN single point, 5 runs: from 26 s (24 atoms, 84 k-points, cell with vacuum) to 69 s (48 atoms, 35 k-points, cell with vacuum) on 16 vCPUs (AMD EPYC), summing to 3.6 min.", "r²SCAN single point, 3 runs: from 19 s (6 atoms, 1,440 k-points) to 60 s (6 atoms, 1,536 k-points) on 4 vCPUs (AMD EPYC), summing to 1.9 min.", "Together these used 3.4 vCPU-hours.", "These runs were for 4 cuts of its faces together."]}}